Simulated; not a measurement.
{"formula": "Ti3V3Pt2", "space_group": "R32", "property": "electric field gradients and quadrupole couplings", "method": {"name": "r²SCAN", "program": "dft", "known_error": "These runs use the DFT code's usual PAW data, as the ground state did."}, "notes": ["The gradients are for atoms at rest. Vzz is the tensor's principal value of largest size. A coupling is the size of eQVzz/h, for the isotope's tabulated quadrupole moment Q (Stone, IAEA, INDC(NDS)-0833, 2021).", "Spin–orbit coupling is left out, which can move the gradients at and beside Pt. In our tests it moved some heavy elements' by next to nothing, and Bi's in Bi₂Se₃ by over half.", "We haven't compared a gradient at Pt with measurement, so the known error doesn't cover it."], "caution": "Some of these results are doubtful; see the notes after them.", "values": {"sites": {"Ti": {"Vzz_1e21_V_per_m2": 3.21, "asymmetry": 0.06, "isotope": "49Ti", "quadrupole_coupling_size_MHz": 19.2, "highest_NQR_line_MHz": 4.11}, "V": {"Vzz_1e21_V_per_m2": 2.51, "asymmetry": 0.05, "isotope": "51V", "quadrupole_coupling_size_MHz": 3.15, "highest_NQR_line_MHz": 0.675}, "Pt": {"Vzz_1e21_V_per_m2": 0.77, "asymmetry": 0.64, "Vzz_axis": "at 81° to its shortest bond (to V)"}}}, "structure": {"cell": {"a": 6.936, "c": 8.501}, "sites": [["Ti", "9d", 0.2516, 0, 0], ["V", "9e", 0.752, 0, 0.5], ["Pt", "6c", 0, 0, 0.25]], "relaxed_in": "r²SCAN", "starting_structure": "a calculated one from the Open Quantum Materials Database"}, "ground_state": {"method": "r²SCAN", "program": "dft", "energy_above_hull_meV_per_atom": 0, "magnetic_order": "antiferromagnetic"}, "notes_on_the_results": {"notes": ["At Pt, a coarser mesh of k-points changes the gradient by 11%.", "By Löwdin's projections in the DFT code, Pt's d orbitals hold 8.81 electrons, and dxy + dx²−y² − (dxz + dyz)/2 − dz² is 0.00, with z along the axis of Vzz. These counts move charge from anions to cations, so they compare only between sites with like neighbours, and to about 0.03 electron. A positive imbalance makes Vzz more positive, but uneven p orbitals, which aren't counted, often outweigh it.", "The gradient at Pt is what is left of large parts that cancel.", "At Ti and V, a coarser mesh of k-points may change the gradient by up to a quarter, or by 0.04 × 10²¹ V/m² where it is small.", "The gradients are those of the magnetic state, whose order, uneven filling of the orbitals or slight distortion can give a site a gradient or an asymmetry that the structure's symmetry forbids. Where it makes a site's atoms differ, the largest is given. Vzz runs from +2.61 to +3.21 at Ti and from +1.54 to +2.51 at V. An NQR line leaves out the hyperfine field of that order, which would split it.", "The remaining notes are on the crystal's structure and ground state.", "Only some starts reach its moments, and DFT often gives such a metal moments that the real one lacks, so this one's may not be real.", "In its magnetic order, a distortion strains the crystal by up to 0.4%, which is averaged out in the structure that is given."]}, "run_times": {"this_property": ["r²SCAN single point with electric field gradients (16 atoms, 784 k-points, spin-polarised): 2.7 min on 16 vCPUs (Intel Xeon).", "r²SCAN single point with electric field gradients on a coarser k-mesh as a check (16 atoms, 350 k-points, spin-polarised): 92 s on 16 vCPUs (Intel Xeon).", "r²SCAN single point (16 atoms, 432 k-points, spin-polarised): 2.5 min on 16 vCPUs (AMD EPYC).", "Together these used 1.8 vCPU-hours."]}}